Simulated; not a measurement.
{"formula": "Ni2NbSn", "space_group": "Fm-3m", "property": "orbital make-up of the electronic states", "method": {"name": "r²SCAN, with Löwdin's projections of the states", "program": "our DFT code", "known_error": "In our tests on 61 crystals, our DFT code and VASP agreed within 0.05 eV on a centre and 1 point on a share nine times in ten, but another choice of orbitals often changes a share by 10 to 60% of itself, and typically moves a centre by 0.1 eV, or by 0.3 for an early metal's d and 0.7 for a metal's p."}, "notes": ["Our DFT code projects the states on free atoms' orbitals, made orthogonal by Löwdin's method, and our own script averages over energy, so counts and shares are approximate.", "A shell's centre is the mean energy of the middle 80% of its filled states, over all its element's atoms, and its marks are the means around their 10% and 90% points. Its count includes its share of the bonds, so a formally empty shell has one too.", "Energies are from the Fermi level, and states are counted down to −12 eV, or −17 for Nb 4d, Sn 5s and Sn 5p. A shell may have gaps between its marks, so its centre is a mean and needn't be a level. Weight in a distant band can pull a mark far out, and the centre too.", "Densities of states are of both spins, and are converged to about 5%, except beside narrow peaks and in dips. Those at the Fermi level are averaged over about 0.1 eV, so beside a steep edge they take in its tail.", "The rest of the states lies in shells that aren't named, such as most elements' outer s, or in no orbital, as between the atoms. Most metals' empty p shells aren't projected on, so their neighbours' counts and shares take in part of that weight.", "These states are calculated without spin–orbit coupling, which would split Sn 5p.", "The remaining notes are on the crystal's structure and ground state.", "A real form can lie above another if it is made at high pressure or temperature. DFT can also misrank two forms, as r²SCAN puts rutile above anatase, and hcp Co above bcc."], "values": {"filled_shells": {"Ni 3d": {"electrons_per_atom": 8.9, "centre_eV": -2.4, "lower_mark_eV": -3.8, "upper_mark_eV": -1.0}, "Nb 4d": {"electrons_per_atom": 4.4, "centre_eV": -3.28, "lower_mark_eV": -6.2, "upper_mark_eV": -0.6}, "Sn 5s": {"electrons_per_atom": 1.3, "centre_eV": -9.39, "lower_mark_eV": -10.6, "upper_mark_eV": -5.8}, "Sn 5p": {"electrons_per_atom": 3.1, "centre_eV": -4.58, "lower_mark_eV": -6.5, "upper_mark_eV": -1.7}}, "states_at_the_fermi_level_per_eV_per_atom": 0.51, "mean_states_per_eV_per_atom_in_ranges_from_the_fermi_level": {"−1.5 to 0 eV": 0.84, "−0.3 to 0 eV": 0.39, "0 to 0.3 eV": 0.62, "0 to 1.5 eV": 0.83}, "shares_at_the_fermi_level_percent": {"Nb 4d": 48, "Ni 3d": 37, "Sn 5p": 8, "Sn 5s": 1, "the rest": 6}, "states_at_the_fermi_level_per_eV_per_atom_of_its_element": {"Ni 3d": 0.38, "Nb 4d": 0.99, "Sn 5s": 0.01, "Sn 5p": 0.17}}, "structure": {"cell": {"a": 6.149}, "sites": [["Ni", "8c", 0.25, 0.25, 0.25], ["Nb", "4a", 0, 0, 0], ["Sn", "4b", 0.5, 0.5, 0.5]], "relaxed_in": "r²SCAN", "starting_structure": "a measured one from the Crystallography Open Database"}, "ground_state": {"method": "r²SCAN", "program": "our DFT code", "energy_above_hull_meV_per_atom": 87, "magnetic_order": "none"}, "notes_on_the_results": {"notes": ["Within 1.5 eV of the Fermi level the density of states, per eV and atom and averaged over about 0.1 eV, is highest (1.75) at −1.15 eV. It stays above half of that from −1.33 to −0.68 eV. Within 1.5 eV of the Fermi level it is lowest (0.16) at the lower end of that range.", "The remaining notes are on the crystal's structure and ground state.", "Another structure of this formula, one from Alexandria in space group P6_3/mmc, lies 47 meV per atom below the crystal."]}, "run_times": {"this_property": ["Our DFT code, r²SCAN single point with density of states (4 atoms, 10×10×10 k-mesh, 19×19×19 k-mesh for the density of states): 14 s on 4 vCPUs (Intel Xeon)."]}}